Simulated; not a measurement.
{"formula": "La5Ga2Sn", "space_group": "I4/mcm", "property": "a calculation that gave no result", "of": {"calculation": "magnetocrystalline anisotropy", "settings": {"functional": "r2SCAN", "self-consistent": false}}, "method": {"name": "magnetocrystalline anisotropy, for the crystal as relaxed in r²SCAN", "program": "dft"}, "notes": ["The remaining notes are on the crystal's structure and ground state.", "r²SCAN can give a metal moments that are too large, or that the real one lacks, and can choose the wrong order."], "structure": {"cell": {"a": 8.451, "c": 14.017}, "sites": [["La", "4c", 0, 0, 0], ["La", "16l", 0.1694, 0.6694, 0.1453], ["Ga", "8h", 0.3776, 0.8776, 0], ["Sn", "4a", 0, 0, 0.25]], "relaxed_in": "r²SCAN", "starting_structure": "a calculated one from the Alexandria database"}, "ground_state": {"method": "r²SCAN", "program": "dft", "energy_above_hull_meV_per_atom": 0, "magnetic_order": "ferromagnetic"}, "notes_on_the_results": {"notes": ["The anisotropy is not settled, since the spins' response to spin–orbit coupling could not be solved."]}, "run_times": {"this_calculation": ["r²SCAN single point with force-theorem magnetic anisotropy, stopped by an error (16 atoms, 75 k-points, spin-polarised): 71 s on 16 vCPUs (AMD EPYC)."]}}